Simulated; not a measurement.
{"formula": "Na2CdSiS4", "space_group": "I-4", "property": "relaxed structure and formation energy", "method": {"name": "r²SCAN", "program": "dft", "known_error": "On compounds other than oxides and halides in our tests, it missed measured formation enthalpies by 0.06 eV per atom and volumes by 1.6% on average. Its competing phases and elements may have used any of our builds. Put on one zero, their energies agreed within 0.13 meV per atom in nine of ten, but about one magnetic run in fifty ended in another state."}, "notes": ["The hull is built from a list of measured and predicted phases of these elements, in the same method. Most of those were relaxed by a learned potential and then loosely by DFT, which in a few left the potential's cell as it was.", "A label such as Na1 counts that element's sites, in the structure's order.", "The formation energy is relative to bcc Na, hcp Cd, diamond Si and orthorhombic S₈.", "Our list of phases has no other structure of this formula, so none was compared.", "The gap in r²SCAN is typically 20 to 30% too narrow, by our tests."], "values": {"formation_energy_eV_per_atom": -1.078, "energy_above_hull_meV_per_atom": 20, "cohesive_energy_eV_per_atom": 3.54, "band_gap_eV": 3.25, "gap_is_direct": false, "least_direct_gap_eV": 3.54, "density_g_per_cm3": 2.71, "volume_Å3_per_atom": 24.11, "magnetic_order": "none", "dimensions_of_bonding": 3, "is_polar": false, "nearest_neighbours_Å": {"Si–S": 2.13, "Cd–S": 2.53, "Na–S": 2.7}, "neighbours": {"Na1": "4 S at 2.70 Å [NaS₄ tetrahedron, angles 103 to 123°]", "Na2": "4 S at 2.89 Å [NaS₄, with angles of 99 and 134°]", "Cd": "4 S at 2.53 Å [CdS₄ tetrahedron, angles 105 to 119°]", "Si": "4 S at 2.13 Å [SiS₄ tetrahedron, angles 106 to 116°]", "S": "1 Si at 2.13 Å, 1 Cd at 2.53 Å and 2 Na at 2.70 and 2.89 Å"}, "shortest_distances_of_other_pairs_Å": {"Na–Na": 3.98, "Na–Cd": 3.98, "Na–Si": 3.98, "Cd–Si": 3.98}, "lowest_mixture_of_other_formulas": [{"formula": "Na2SiS3", "space_group": "P2_1/c", "share_of_atoms": 0.75, "formation_energy_eV_per_atom": -1.194, "structure_is_by_analogy": true}, {"formula": "CdS", "space_group": "P6_3mc", "share_of_atoms": 0.25, "formation_energy_eV_per_atom": -0.81, "structure_is_from": "the Materials Project"}], "energy_above_that_mixture_meV_per_atom": 20}, "structure": {"cell": {"a": 6.317, "c": 9.669}, "sites": [["Na", "2a", 0, 0, 0], ["Na", "2c", 0, 0.5, 0.25], ["Cd", "2b", 0, 0, 0.5], ["Si", "2d", 0, 0.5, 0.75], ["S", "8g", 0.192, 0.2867, 0.6339]], "relaxed_in": "r²SCAN", "before_relaxation": {"source": "a calculated one, made by putting other elements into a structure from the Materials Project or the Crystallography Open Database and relaxing it with the learned potential PET-OMat", "space_group": "C2", "cell": {"a": 8.749, "b": 10.134, "c": 6.255, "beta": 134.15}, "sites": [["Na", "2a", 0, 0, 0], ["Na", "2b", 0, 0.2509, 0.5], ["Cd", "2a", 0, 0.4945, 0], ["Si", "2b", 0, 0.744, 0.5], ["S", "4c", 0.1936, 0.6287, 0.4769], ["S", "4c", 0.2118, 0.8567, 0.9042]]}}, "notes_on_the_results": {"notes": ["DFT reaches this structure both by itself and after a learned potential has taken the relaxation's first steps. No distortion of lower symmetry was looked for, except any that an order of spins or orbitals brings, so the crystal may be unstable against one.", "The crystal's relaxation began in space group C2 with 8 atoms in the primitive cell, and ended within 0.03 Å of the higher symmetry of space group I-4.", "Through its 4 S, each Na shares corners with 4 Na (Na–S–Na 91°), 4 Cd and 4 Si. Through its 4 S, Cd shares corners with 8 Na and 4 Si. Through its 4 S, Si shares corners with 8 Na and 4 Cd.", "No moments survive from a start with parallel spins.", "The band gap is indirect, from the zone-boundary point k = (0.5, 0.5, 0) to Γ. The least direct gap lies at Γ. Here k is in the reciprocal axes of the conventional cell."]}, "run_times": {"relaxation_and_ground_state": ["The learned potential PET-MAD, first guess at the structure, which DFT may not use (8 atoms): 11 s on 4 vCPUs (Intel Xeon).", "r²SCAN single point, 2 runs (8 atoms, 48 k-points, spin-polarised): 13 to 18 s each on 4 vCPUs (Intel Xeon).", "r²SCAN relaxation, 4 runs (8 atoms): from 16 s (36 k-points, 5 steps) to 27 s (192 k-points, 2 steps) on 4 vCPUs (Intel Xeon), summing to 78 s.", "r²SCAN single point with band energies, 2 runs (8 atoms, 48 k-points): 15 s (bands at 42 k-points) and 17 s (bands at 129 k-points) on 4 vCPUs (Intel Xeon 6975P-C).", "Together these used 10 vCPU-minutes."]}}